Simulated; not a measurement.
{"formula": "Ba3Pd3Au", "space_group": "C2/m", "property": "relaxed structure and formation energy", "method": {"name": "r²SCAN", "program": "dft", "known_error": "On alloys and other crystals with few anions or none in our tests, it missed measured formation enthalpies by 0.05 eV per atom and volumes by 1.5% on average. Its competing phases and elements may have used any of our builds. Put on one zero, their energies agreed within 0.13 meV per atom in nine of ten, but about one magnetic run in fifty ended in another state."}, "notes": ["A learned potential took the relaxation's first steps, and DFT finished it. No distortion of lower symmetry was looked for, except any that an order of spins or orbitals brings, so the crystal may be unstable against one.", "The values with spin–orbit coupling rest on a further run, with no atom moved. All the others leave it out.", "The hull is built from a list of measured and predicted phases of these elements, in the same method. Most of those were relaxed by a learned potential and then loosely by DFT, which in a few left the potential's cell as it was.", "In our tests the cohesive energies of 22 transition metals missed by 0.4 eV per atom on average, and a compound carries its elements' errors in proportion.", "The states at the Fermi level are averaged over about 0.1 eV.", "A label such as Ba1 counts that element's sites, in the structure's order.", "The formation energy is relative to bcc Ba, fcc Pd (ferromagnetic in r²SCAN, unlike the real metal; the moments lower that metal by about 10 meV per Pd atom) and fcc Au.", "Our list of phases has no other structure of this formula, so none was compared."], "values": {"formation_energy_eV_per_atom": -0.618, "energy_above_hull_meV_per_atom": 56, "cohesive_energy_eV_per_atom": 3.74, "band_gap_eV": 0.0, "states_at_fermi_level_per_eV_per_atom": 0.3, "unenhanced_sommerfeld_coefficient_mJ_per_K2_per_mol_of_atoms": 0.71, "density_g_per_cm3": 7.47, "volume_Å3_per_atom": 29.48, "magnetic_order": "none", "formation_energy_with_spin_orbit_eV_per_atom": -0.614, "band_gap_with_spin_orbit_eV": 0.0, "states_at_fermi_level_with_spin_orbit_per_eV_per_atom": 0.31, "dimensions_of_bonding": 3, "is_polar": false, "nearest_neighbours_Å": {"Pd–Pd": 2.64, "Pd–Au": 2.7, "Ba–Pd": 3.28, "Ba–Au": 3.33}, "neighbours": {"Ba1": "6 Pd at 3.28 to 3.39 Å, 2 Au at 3.33 Å and 3 Ba (1 at 3.97 and 2 at 4.17 Å)", "Ba2": "7 Pd at 3.29 to 3.43 Å and 6 Ba at 3.97 to 4.20 Å", "Ba3": "4 Au (2 at 3.36, 1 at 3.48 and 1 at 3.49 Å) and 7 Pd at 3.39 to 3.72 Å", "Pd1": "1 Pd at 2.64 Å, 2 Au at 2.70 Å and 6 Ba at 3.28 to 3.43 Å", "Pd2": "1 Au at 2.76 Å, 1 Pd at 2.80 Å (Au–Pd–Pd 110°) and 7 Ba at 3.29 to 3.72 Å", "Pd3": "2 Pd at 2.80 Å (109° apart) and 7 Ba (2 at 3.34, 4 at 3.36 and 1 at 3.43 Å)", "Au": "3 Pd (2 at 2.70 and 1 at 2.76 Å) and 6 Ba at 3.33 to 3.49 Å"}, "lowest_mixture_of_other_formulas": [{"formula": "Ba2PdAu", "space_group": "P2_1/m", "share_of_atoms": 0.571, "formation_energy_eV_per_atom": -0.693, "structure_is_from": "OQMD"}, {"formula": "BaPd2", "space_group": "Fd-3m", "share_of_atoms": 0.429, "formation_energy_eV_per_atom": -0.648, "structure_is_from": "the Materials Project"}], "energy_above_that_mixture_meV_per_atom": 56}, "structure": {"cell": {"a": 11.709, "b": 4.592, "c": 16.208, "beta": 108.74}, "sites": [["Ba", "4i", 0.0386, 0, 0.2747], ["Ba", "4i", 0.1717, 0, 0.5762], ["Ba", "4i", 0.325, 0, 0.9035], ["Pd", "4i", 0.0518, 0, 0.9388], ["Pd", "4i", 0.3296, 0, 0.2784], ["Pd", "4i", 0.464, 0, 0.5744], ["Au", "4i", 0.3949, 0, 0.1291]], "relaxed_in": "r²SCAN", "before_relaxation": {"source": "a calculated one from the Alexandria database", "space_group": "C2/m", "cell": {"a": 11.826, "b": 4.644, "c": 16.39, "beta": 108.92}, "sites": [["Ba", "4i", 0.038, 0, 0.275], ["Ba", "4i", 0.1727, 0, 0.5758], ["Ba", "4i", 0.3256, 0, 0.9032], ["Pd", "4i", 0.052, 0, 0.9389], ["Pd", "4i", 0.3284, 0, 0.2779], ["Pd", "4i", 0.4648, 0, 0.5746], ["Au", "4i", 0.3943, 0, 0.1291]]}}, "notes_on_the_results": {"notes": ["No lower state came from starting with parallel spins."]}, "run_times": {"relaxation_and_ground_state": ["The learned potential PET-MAD, first guess at the structure, which DFT may not use (14 atoms): 14 s on 4 vCPUs (Intel Xeon).", "r²SCAN single point (14 atoms, 25 k-points, spin-polarised): 20 s on 4 vCPUs (Intel Xeon).", "r²SCAN single point, 4 runs (14 atoms): from 9 s (108 k-points, light settings) to 17 s (108 k-points, spin-polarised, light settings) on 16 vCPUs (AMD EPYC), summing to 57 s.", "r²SCAN relaxation (14 atoms, 120 k-points, 5 steps): 19 s on 16 vCPUs (AMD EPYC).", "r²SCAN single point with band energies (14 atoms, 120 k-points, bands at 168 k-points): 32 s on 16 vCPUs (AMD EPYC).", "r²SCAN single point with density of states (14 atoms, 54 k-points, 432-point k-mesh for the density of states): 23 s on 16 vCPUs (AMD EPYC).", "r²SCAN+SOC single point with density of states (14 atoms, 54 k-points, 432-point k-mesh for the density of states): 84 s on 16 vCPUs (AMD EPYC).", "Together these used 60 vCPU-minutes."]}}